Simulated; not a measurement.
{"formula": "Cu2AsSe2S", "space_group": "Cmc2_1", "property": "optical response and colour of a metal", "method": {"name": "r²SCAN", "program": "dft", "known_error": "In our tests on 21 metals, its reflectance near 633 nm missed the measured one by 4 percentage points in the median, but by 19 to 28 in copper, TiN and AuAl₂, and in an earlier test by 38 in VN."}, "notes": ["The spectrum is that of independent particles, without local fields or spin–orbit coupling. The free electrons' damping isn't calculated, but taken as 0.1 eV. The transitions between bands are smeared by 0.1 eV, and their lifetimes, which would smooth peaks and dips, are left out.", "A reflectance is a flat surface's at normal incidence, and the colour is that of its mirror reflection in daylight. They and ε are means over polarisations. The film is free-standing and has that mean ε, and the sunlight is AM1.5G. The sphere is far smaller than the wavelength, and a value for a range is a mean over photon energy. The dip is the lowest clear local minimum from 390 to 750 nm, and its place is only rough.", "r²SCAN puts the filled d bands of Cu too high, so any transitions from them begin too low, in a true metal by some tenths of an eV.", "The lowest plasmon is taken as the first energy at which ε₁ rises through zero with an ε₂ under 2, or under 5 if that zero is sharp. The strongest peak of energy loss can lie far higher. Over 8 eV ε₁ often grazes zero, so the plasmon can be many eV wide, and another zero could have counted. Its energy hasn't been tested against measurement."], "values": {"unscreened_plasma_energy_of_free_electrons_eV": 2.35, "least_unscreened_plasma_energy_over_polarisations_eV": 1.74, "polarisation_of_plasmon_and_onset": "along c", "lowest_plasmon_eV": 8.21, "interband_onset_eV": null, "reflectance_percent": {"450 nm": 32, "550 nm": 30, "633 nm": 22, "650 nm": 24}, "permittivity_at_633_nm": {"ε1": 6.4, "ε2": 2.5}, "dip_in_reflectance": {"wavelength_nm": 620, "reflectance_percent": 22}, "interband_ε2": {"0.5 eV": 7.7, "0.75 eV": 5.8, "1 eV": 7.1, "1.25 eV": 4.7, "1.5 eV": 4.5, "2 eV": 2.3, "3 eV": 6.6, "5 eV": 3.8}, "colour_CIELAB": {"L*": 60, "a*": -6, "b*": -5, "C*": 8}, "sunlight_absorbed_by_an_opaque_piece_percent": 70, "daylight_through_a_10_nm_film_percent": 58, "width_of_hyperbolic_range_eV": 0.0, "absorption_of_a_small_sphere_in_water_um2_per_um3": {"400 to 700 nm": 9.8, "700 to 1350 nm": 8.1}, "mean_interband_ε2_from_800_to_2500_nm": 5.8}, "structure": {"cell": {"a": 11.201, "b": 7.502, "c": 6.293}, "sites": [["Cu", "8b", 0.1687, 0.1563, 0], ["As", "4a", 0, 0.31, 0.4935], ["Se", "8b", 0.1751, 0.148, 0.6234], ["S", "4a", 0, 0.2574, 0.1452]], "relaxed_in": "r²SCAN", "starting_structure": "a calculated one from the Alexandria database"}, "ground_state": {"method": "r²SCAN", "program": "dft", "energy_above_hull_meV_per_atom": 51, "magnetic_order": "none"}, "notes_on_the_results": {"notes": ["The free electrons' plasma energy is 2.35 eV (2.2 along a, 1.7 along b and 3.0 along c). The plasmon is given for light polarised along c, where the crystal conducts best. That polarisation's ε₁ first rises through zero at 0.97 eV, but with an ε₂ of 4.5 that is too damped to count as a plasmon. With such a loss a zero counts only if its width is under a fifth of its energy, and this one's width is 0.82 eV. The lowest zero that is sharp, or has little loss, is the plasmon at 8.21 eV.", "Up to 8 eV, the mean ε₂ of the transitions between bands has local peaks of 10 at 3.5 eV and 7.7 at 6.6 eV. For light polarised along c, the ε₂ of the transitions between bands is already over 1 at 0.3 eV, the lowest energy that is looked at, so no onset is given. A clear window, in which it stays under 1 just above the plasmon, is looked for only where the plasmon lies under 5 eV.", "At 633 nm, depending on the polarisation, it reflects 25% along a, 17% along b and 25% along c, a contrast of 8 points.", "Between 0.5 and 5 eV, a small sphere of it in water absorbs with its most prominent peak at 4.48 eV, where its cross-section for each volume is 44 μm² per μm³ and ε is 1.1 + 5.5i for the polarisation that absorbs most. The sphere's plasmon needs ε₁ near −3.5 and a small ε₂.", "From 6.76 eV to 8 eV, the highest that is looked at, ε₁ is negative for one polarisation and positive for another, and that is the widest of several such stretches. But to count as hyperbolic it has to be larger in size than ε₂ in both, and no such range is 0.05 eV wide. Within that stretch it comes nearest at 7.08 eV, where ε is −0.96 + 7.1i along a, 0.98 + 7.4i along b and −0.01 + 7.8i along c."]}, "run_times": {"this_property": ["r²SCAN single point with independent-particle optics (12 atoms, 240 k-points, 75 empty bands): 63 min on 4 vCPUs (AMD EPYC)."]}}